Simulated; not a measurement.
{"formula": "Mn3V(PO4)6", "space_group": "R3", "property": "magnetic ground state among collinear orders", "method": {"name": "r²SCAN", "program": "dft", "known_error": "On oxides and halides that come out as metals without a U in our tests, it told rightly whether a magnet has a net moment or is an antiferromagnet in 25 of 44, and gave moments to 32 of 38 that have no magnetic order. Its competing phases and elements may have used any of our builds. Put on one zero, their energies agreed within 0.13 meV per atom in nine of ten, but about one magnetic run in fifty ended in another state."}, "notes": ["The moments are spins alone, and a site's is that within a sphere whose radius is about 0.4 of its atom's shortest bond.", "A label such as Mn1 counts that element's sites, in the structure's order.", "The polarisation is averaged over about 0.1 eV.", "In our tests r²SCAN made most magnetic metals' net moments too large, a few by over half. A weak moment can be several times too large, and even a large one may not be real.", "Without a U, r²SCAN can turn an insulating oxide or halide with moments into a metal."], "caution": "Some of these results are doubtful; see the notes after them.", "values": {"magnetic_order": "ferrimagnetic", "kind_of_order_is_decided_in_this_method": false, "net_moment_μB_per_formula_unit": 2.0, "magnetisation_T": 0.057, "site_moments_μB": {"Mn1": 2.39, "Mn2": -2.44, "Mn3": 2.46, "V": 0.05, "O2": -0.04, "O3": -0.03, "O4": -0.05, "O7": -0.05}, "spin_polarisation_at_fermi_level_percent": 88, "whole_band_gap_of_the_insulating_spin_eV": 1.93, "list_of_orders": [{"order": "the ground state's order (spins opposed in all of the Mn1–Mn2 pairs at 4.58 Å, all of the Mn2–Mn3 pairs at 4.77 Å and all of the Mn1–Mn2 pairs at 5.34 Å)", "energy_meV_per_magnetic_atom": -6.4}, {"order": "spins opposed in none of the Mn1–Mn2 pairs at 4.58 Å, all of the Mn2–Mn3 pairs at 4.77 Å and none of the Mn1–Mn2 pairs at 5.34 Å", "energy_meV_per_magnetic_atom": -4.6}, {"order": "spins opposed in all of the Mn1–Mn2 pairs at 4.58 Å, all of the Mn2–Mn3 pairs at 4.77 Å and none of the Mn1–Mn2 pairs at 5.34 Å", "energy_meV_per_magnetic_atom": -4.0}, {"order": "parallel spins", "energy_meV_per_magnetic_atom": 0}]}, "structure": {"cell": {"a": 8.127, "c": 21.373}, "sites": [["Mn", "3a", 0, 0, 0], ["Mn", "3a", 0, 0, 0.2143], ["Mn", "3a", 0, 0, 0.5065], ["V", "3a", 0, 0, 0.7213], ["P", "9b", 0.0021, 0.2855, 0.6087], ["P", "9b", 0.0024, 0.7212, 0.111], ["O", "9b", 0.0072, 0.8145, 0.0488], ["O", "9b", 0.0256, 0.1936, 0.9474], ["O", "9b", 0.0816, 0.2158, 0.5561], ["O", "9b", 0.0863, 0.2199, 0.2642], ["O", "9b", 0.1478, 0.48, 0.3368], ["O", "9b", 0.1596, 0.6851, 0.4373], ["O", "9b", 0.198, 0.7462, 0.8309], ["O", "9b", 0.2014, 0.7542, 0.1231]], "relaxed_in": "r²SCAN", "starting_structure": "a calculated one from the Alexandria database"}, "ground_state": {"method": "r²SCAN", "program": "dft", "energy_above_hull_meV_per_atom": 56}, "notes_on_the_results": {"notes": ["By their coarse meshes of k-points, the list's energies can be several meV off.", "The magnetic order is undecided, since the lowest states are too close to rank with confidence. One of them has a net moment of 4.0 μB per formula unit, and the values are for another. Spins are opposed in all of the Mn1–Mn2 pairs at 4.58 Å and in all of the Mn2–Mn3 pairs at 4.77 Å.", "This is the lowest state found from 24 collinear starts. The list's distances and energies, per Mn, are from rougher runs with fewer k-points, on the structure relaxed from parallel spins. With the two compared states relaxed and with the full k-points, this state lies 8.6 meV per Mn below parallel spins. The list leaves out further states, from −2.6 up.", "The starting structure's symmetry leaves electrons in a partly filled degenerate level, so strains that split it were tried too, and led to this state. Parallel spins weren't found with the same distortion, so the small difference between the two may hold more than a coupling of the spins.", "The ground state's Fermi level lies less than 0.1 eV below a gap of about 1.8 eV, with 1 hole between them for every 34 atoms. A functional without exact exchange, or a high symmetry, can spread out a carrier that the real crystal traps. It is a half-metal, with its gap in the minority spin. The polarisation's average reaches an edge of that gap, so the polarisation isn't a half-metal's 100% in the other spin, and the crystal may only be near one."]}}